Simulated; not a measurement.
{"formula": "YZn3Al", "space_group": "I4mm", "property": "optical response and colour of a metal", "method": {"name": "r²SCAN", "program": "dft", "known_error": "In our tests on 21 metals, its reflectance near 633 nm missed the measured one by 4 percentage points in the median, but by 19 to 28 in copper, TiN and AuAl₂, and in an earlier test by 38 in VN."}, "notes": ["The spectrum is that of independent particles, without local fields or spin–orbit coupling. The free electrons' damping isn't calculated, but taken as 0.1 eV. The transitions between bands are smeared by 0.1 eV, and their lifetimes, which would smooth peaks and dips, are left out.", "A reflectance is a flat surface's at normal incidence, and the colour is that of its mirror reflection in daylight. They and ε are means over polarisations. The film is free-standing and has that mean ε, and the sunlight is AM1.5G. The sphere is far smaller than the wavelength, and a value for a range is a mean over photon energy. The dip is the lowest clear local minimum from 390 to 750 nm, and its place is only rough.", "The lowest plasmon is taken as the first energy at which ε₁ rises through zero with an ε₂ under 2, or under 5 if that zero is sharp. The strongest peak of energy loss can lie far higher. Over 8 eV ε₁ often grazes zero, so the plasmon can be many eV wide, and another zero could have counted. Its energy hasn't been tested against measurement."], "structure": {"cell": {"a": 4.155, "c": 10.46}, "sites": [["Y", "2a", 0, 0, 0], ["Zn", "2a", 0, 0, 0.3852], ["Zn", "4b", 0, 0.5, 0.2539], ["Al", "2a", 0, 0, 0.6167]], "relaxed_in": "r²SCAN", "starting_structure": "a calculated one from the Alexandria database"}, "values": {"unscreened_plasma_energy_of_free_electrons_eV": 6.15, "least_unscreened_plasma_energy_over_polarisations_eV": 5.87, "polarisation_of_plasmon_and_onset": "along c", "lowest_plasmon_eV": 13.21, "interband_onset_eV": null, "reflectance_percent": {"450 nm": 51, "550 nm": 49, "633 nm": 48, "650 nm": 48}, "permittivity_at_633_nm": {"ε1": 1.3, "ε2": 15}, "dip_in_reflectance": {"wavelength_nm": 690, "reflectance_percent": 47}, "interband_ε2": {"0.5 eV": 37, "0.75 eV": 25, "1 eV": 26, "1.25 eV": 17, "1.5 eV": 12, "2 eV": 15, "3 eV": 16, "5 eV": 6.8}, "colour_CIELAB": {"L*": 75, "a*": -1, "b*": -2, "C*": 2}, "sunlight_absorbed_by_an_opaque_piece_percent": 39, "daylight_through_a_10_nm_film_percent": 27, "width_of_hyperbolic_range_eV": 0.0, "absorption_of_a_small_sphere_in_water_um2_per_um3": {"400 to 700 nm": 15, "700 to 1350 nm": 7.3}, "mean_interband_ε2_from_800_to_2500_nm": 23}, "ground_state": {"method": "r²SCAN", "program": "dft", "energy_above_hull_meV_per_atom": 29, "magnetic_order": "none"}, "notes_on_the_results": {"notes": ["The free electrons' plasma energy is 6.15 eV (5.9 across c and 6.7 along c). The plasmon is given for light polarised along c, where the crystal conducts best. That polarisation's ε₁ first rises through zero at 2.34 eV, but with an ε₂ of 14 that is too damped to count as a plasmon. The lowest zero that is sharp, or has little loss, is the plasmon at 13.21 eV.", "Up to 8 eV, the mean ε₂ of the transitions between bands has a local peak of 19 at 3.2 eV. For light polarised along c, the ε₂ of the transitions between bands is already over 1 at 0.3 eV, the lowest energy that is looked at, so no onset is given. A clear window, in which it stays under 1 just above the plasmon, is looked for only where the plasmon lies under 5 eV.", "At 633 nm, by axis, ε is 2.2 + 16i across c and −0.49 + 15i along c. Depending on the polarisation, it reflects 47% across c and 50% along c, a contrast of 3 points.", "Between 0.5 and 5 eV, a small sphere of it in water absorbs with its most prominent peak at 1.64 eV, where its cross-section for each volume is 15 μm² per μm³ and ε is −4.2 + 10i for the polarisation that absorbs most. By 5 eV that cross-section has risen further, to 64. The sphere's plasmon needs ε₁ near −3.5 and a small ε₂.", "From 1.74 eV to 2.33 eV, ε₁ is negative for one polarisation and positive for another, and that is the widest of several such stretches. But to count as hyperbolic it has to be larger in size than ε₂ in both, and no such range is 0.05 eV wide. Within that stretch it comes nearest at 2.12 eV, where ε is 4.0 + 16i across c and −1.1 + 15i along c."]}, "run_times": {"this_property": ["r²SCAN single point with independent-particle optics (5 atoms, 864 k-points, 59 bands, k·p interpolation between the k-points): 43 s on 4 vCPUs (AMD EPYC)."]}}